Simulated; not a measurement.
{"property": "core-level binding energies and their shifts (XPS)", "surface": "bare anatase TiO₂(101)", "species": "H2O (water), adsorbed whole. Its O is bonded to 1 Ti of the surface. It donates 2 hydrogen bonds.", "structure_from": "r²SCAN+rVV10 in our DFT code relaxed it, after a search with a learned potential. It's the lowest structure found in which the adsorbate stays whole, and its reactions, which may lead lower, weren't searched for. In that functional it lies at -1.04 eV from the clean slab and the free adsorbate.", "series": ["Core levels after adsorption of the hydrides of C, N, O and F on bare anatase TiO₂(101), changing the element", "Core levels after adsorption of the hydrides of group 16 on bare anatase TiO₂(101), changing the element", "Core levels after adsorption of water and the alcohols, ROH, on bare anatase TiO₂(101), changing the group R", "Core levels after adsorption of OHx on bare anatase TiO₂(101), changing the number of H", "Core levels after adsorption of oxidants on bare anatase TiO₂(101), changing the oxidant", "Core levels after adsorption of H2O on bare oxides, changing the oxide", "Core levels after adsorption of H2O on bare TiO₂ and SrTiO₃, changing the form and face"], "slab": "The slab was cut from the bulk crystal, with 4 corrugated layers, of which the lowest is held. Its back is bare and relaxed. Here its cell has 97 O, 48 Ti and 2 H in all, on 1.16 nm², which makes 0.86 of the added species per nm².", "definition": "A binding energy is the energy that takes one electron out of that atom's core shell, with the other electrons relaxed and the nuclei held, as in the main line of an X-ray photoelectron spectrum (XPS). It counts from the clean face's vacuum level, with the substrate's own lines held where they are on the clean face, as spectra are aligned in practice. A measured spectrum counts from the sample's Fermi level, and so lies several eV lower, so it's the distances between the lines here, the substrate's included, that compare with one. A shift is this line less the other, so that a positive one is a higher binding energy. Its initial-state part is the change in the depth of the shell's Kohn–Sham level without a hole, and its final-state part is the rest, which is negative where the hole is better screened. Satellites, multiplets and vibrations are left out.", "method": "Plane-wave PAW DFT in VASP 6.6.1, in r²SCAN, HSE06 and PBEsol, all on that one structure, with a cutoff of 450 eV, real-space projectors, Gaussian smearing of 0.05 eV, the Γ point, and the Coulomb kernel cut off across the vacuum. The PAW files are O, Ti_sv and H. Each energy is the difference of two self-consistent total energies, with and without the hole (ΔSCF). The hole is spherical and has no spin, and the rest of the core is frozen. The runs have no spin. The electron leaves the slab. Our own classical correction turns the thin slab, with a hole in every cell, into a thick solid with one hole. It treats the hole as a charge in a layered dielectric (after Komsa and Pasquarello, Phys. Rev. Lett. 110, 095505, 2013), whose permittivity is the slab's own answer to a field in r²SCAN. With a hole the bands' fillings are held, with few or no empty bands, so VASP's warnings of too few bands and of their order are expected. The energy is minimised until a step gains under 3 meV, or for at most 16 steps (twice, if those still gain over 30), in PBEsol from the ground state's orbitals, and then in each other functional from the last one's. That aims at the state which grows out of the ground state, though where the hole pulls an empty level down, electrons can drift into it. Charges are Bader's, from critic2, and count the hole's own. They're only a rough guide to a shift, since a hole makes its atom's basin swell, and the border between two atoms of one element moves easily. So a species' gain of Bader electrons overstates what the hole draws from the slab, most of all where its atom is bonded to the surface. A bond here is a distance within about 0.4 Å of the sum of two covalent radii.", "scale": "The calculation gives only differences, so each functional is made to match one measured line of each element, which no shift depends on: O 1s at 539.9 eV in H2O gas (as given by Ozaki et al., 2016); Ti 2p3/2 at 453.8 eV from the Fermi level in titanium (as given by the X-Ray Data Booklet), with HSE06 made to match r²SCAN on TiCl4 gas instead. ", "known_errors": "Our lab check was on OH, water and small molecules on oxides, half of them on TiO₂. r²SCAN missed 14 measured shifts between two lines of one element in one sample by 0.30 eV on average, or 11% of their mean size (HSE06 by 0.31 eV and PBEsol by 0.29 eV), and by 1.1 at most, and had the right sign in 14 of the 14 of 0.2 eV or more. It missed 4 distances between lines of unlike elements by 0.34 eV on average, or 0.16% (HSE06 by 0.26 eV and PBEsol by 0.53 eV), and by 0.5 at most. That met our own marks. A transition metal's own line in a compound is less sure: r²SCAN missed 6 measured shifts of Ti, Cr, Fe and Co between gases by 0.45 eV on average, or 18% (HSE06 by 0.30 eV). The scale of Ti is set in a metallic crystal, and carries over to other materials less well. On such scales r²SCAN's binding energies of gases were off from measurements by -0.1 to +0.1 eV for Sn, -1.2 to -0.3 eV for Ti, -1.1 to -0.3 eV for Cr, +0.3 to +0.4 eV for Fe and +0.2 to +0.9 eV for Co (at most 0.3%), and no other element was tested. A distance between such a line and another element's has that error too, and shifts between like compounds should be surer. On the molecules by which we chose the PAW files, r²SCAN's shifts differed on average from those of all-electron PySCF, whose whole core relaxes, by 0.03 eV for O (2%; 8 molecules; 0.05 eV in the final-state part alone) and 0.09 eV for Ti (3%; 3 molecules; 0.10 eV in the final-state part alone). In tests on a few insulators and semiconductors, a line moved by 0.03 eV on average and 0.16 at most with the holes twice as far apart, at the same coverage (21 holes, in PBEsol); by 0.03 eV on average and 0.10 at most with a thicker slab (9 holes, in PBEsol); by 0.01 eV on average and 0.08 at most with a finer k-mesh (15 holes, in PBEsol); by 0.03 eV on average and 0.13 at most with a cutoff of 600 eV and exact projectors (9 holes, in r²SCAN). Between our thin slabs of one compound, the distance of the substrate's own lines from each other varies by up to about 0.4 eV (0.7 in SrTiO₃). No shift of a surface species from a free molecule was checked against measurements, and such a one also has the error of the face's vacuum level. The lines are for this coverage, and include the field of the species in the other cells. In three PBEsol tests outside metals, a quarter of the coverage moved a line by 0.14 to 0.37 eV, or 14 to 27% of the species' change to the vacuum level. A line also depends on its structure: bonds 0.02 Å shorter moved one molecule's Hf 4f by 0.22 eV.", "substrate": {"about": "Its own lines are of a hole on one atom near the clean slab's middle, which is only 6 Å under its outermost atoms, moved by their initial-state shifts to the mean of that element's atoms there.", "binding_energy_eV": {"Ti 2p3/2": {"r²SCAN": 463.4, "HSE06": 463.7, "PBEsol": 462.98}, "O 1s": {"r²SCAN": 535.58, "HSE06": 535.64, "PBEsol": 535.67}}, "electronic_permittivity_in_the_slab's_middle_in_r²SCAN": 5.3, "change_of_the_vacuum_level_from_the_clean_face's_in_r²SCAN_eV": -0.23}, "lines": [{"line": "O 1s", "atom": "O1", "which_is": "O in H2O, bonded to 2 H, and to Ti of the surface", "atoms_like_it_with_itself": 1, "bond_lengths_ang": {"H": [0.97, 0.97], "surface Ti": [2.25]}, "hydrogen_bonds": ["donated to O, 2.29 Å from the H", "donated to O, 2.28 Å from the H"], "height_over_the_clean_face's_outermost_heavy_atom_ang": 1.2, "binding_energy_eV": {"r²SCAN": 539.38, "HSE06": 539.45, "PBEsol": 539.23}, "shifts": [{"from": "the substrate's own line", "eV": {"r²SCAN": 3.8, "HSE06": 3.81, "PBEsol": 3.56}, "initial-state_part_in_r²SCAN_eV": 1.18, "final-state_part_in_r²SCAN_eV": 2.62}, {"from": "free H2O's O bonded to 2 H", "eV": {"r²SCAN": -0.52, "HSE06": -0.45, "PBEsol": -0.67}, "initial-state_part_in_r²SCAN_eV": 1.79, "final-state_part_in_r²SCAN_eV": -2.31}], "in_r²SCAN": {"bader_charge_without_and_with_the_hole_e": [-1.28, -0.82], "species'_gain_of_bader_electrons_with_the_hole": 0.17, "correction_for_the_hole's_images_already_included_eV": 3.34}}, {"line": "Ti 2p3/2", "atom": "Ti2", "which_is": "surface Ti bonded to 5 O, and to O of the species", "atoms_like_it_with_itself": 1, "bond_lengths_ang": {"O": [1.82, 1.86, 1.97, 1.97, 2.07], "species O": [2.25]}, "height_over_the_clean_face's_outermost_heavy_atom_ang": -0.7, "binding_energy_eV": {"r²SCAN": 463.47, "HSE06": 463.74, "PBEsol": 463.05}, "shifts": [{"from": "the substrate's own line", "eV": {"r²SCAN": 0.07, "HSE06": 0.05, "PBEsol": 0.07}, "initial-state_part_in_r²SCAN_eV": -0.14, "final-state_part_in_r²SCAN_eV": 0.21}], "in_r²SCAN": {"bader_charge_without_and_with_the_hole_e": [2.3, 2.1], "correction_for_the_hole's_images_already_included_eV": 2.98}}], "agreement_of_the_functionals": {"shifts_whose_sign_they_agree_on": 2, "shifts_whose_sign_they_disagree_on": 0, "other_shifts_within_0.1_eV_of_zero_in_one_or_more": 1, "their_mean_span": "0.16 eV, or 11% of the shifts' mean size"}, "clean_face's_top_atoms'_binding_energies_in_r²SCAN_eV": ["O bonded to 2 Ti, 0.0 Å deep: 535.58", "Ti bonded to 5 O, 0.9 Å deep: 463.26", "O bonded to 3 Ti, 0.6 Å deep: 535.92", "Ti bonded to 6 O, 1.4 Å deep: 463.46", "O bonded to 3 Ti, 1.4 Å deep: 535.66", "O bonded to 3 Ti, 2.4 Å deep: 536.18"], "structure": {"about": "In Å, with z along the outward normal. The atoms with lines are numbered, and the rest of the species and the slab's nearest atoms follow.", "cell_ang": [[11.325, 0.0, 0.0], [0.0, 10.247, 0.0], [0.0, 0.0, 24.0]], "atoms": ["O1 0.00 0.00 0.00", "Ti2 0.00 1.22 -1.89", "H -0.77 -0.59 0.00", "H 0.76 -0.60 -0.01", "O 0.00 2.86 -1.12", "O 0.00 2.19 -3.47", "O 1.91 0.73 -1.84", "O -1.91 0.73 -1.84", "O 0.00 -0.68 -2.72", "O 1.82 -2.23 -1.21", "O -1.82 -2.23 -1.21", "Ti 0.00 3.99 -2.56", "Ti 1.88 -1.08 -2.68", "Ti -1.88 -1.08 -2.68"]}, "run_times": ["the ground state of a slab in VASP, in PBEsol and then r²SCAN and then HSE06, with its answer to a field (147 atoms): 4,959 s on 16 vCPUs (Intel Xeon).", "a core hole of a slab in VASP, in PBEsol and then r²SCAN and then HSE06, 2 runs (147 atoms): 2,141 to 2,514 s each on 16 vCPUs (AMD EPYC, Intel Xeon)."]}